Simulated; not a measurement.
{"formula": "Ni7(PO4)6", "space_group": "P-1", "property": "electric field gradients and quadrupole couplings", "method": {"name": "r²SCAN+U (U = 2.4 eV on Ni)", "program": "our DFT code", "known_error": "In our tests on 74 crystals, none a known magnet or with a U, 83 quadrupole couplings lay typically 10% from the measured ones, but small ones can be far off, and in four salts with nearly degenerate d orbitals Fe's Mössbauer splittings were mostly 1.6 to 3 times too large."}, "notes": ["The gradients are for atoms at rest. Vzz is the tensor's principal value of largest size. A coupling is the size of eQVzz/h, for the isotope's tabulated quadrupole moment Q (Stone, IAEA, INDC(NDS)-0833, 2021). A site's number counts its element's sites in the structure's order.", "The gradient at Ni1, Ni2, Ni3 and Ni4 is less sure than the known error says. In our repeats of gradients over 0.3 × 10²¹ V/m² that passed our other checks, our DFT code's and VASP's sizes differed by over a quarter at 17 of 48 sites of Ni and 12 of 44 of Ir, against 4% of all others.", "The gradients are those of the magnetic state, whose order, uneven filling of the orbitals or slight distortion can give a site a gradient or an asymmetry that the structure's symmetry forbids. Where it makes a site's atoms differ, the largest is given. An NQR line leaves out the hyperfine field of that order, which would split it.", "The remaining notes are on the crystal's structure and ground state.", "r²SCAN+U can choose the wrong magnetic order, or give one to a crystal that really has none."], "caution": "Some of these results are doubtful; see the notes after them.", "structure": {"cell": {"a": 6.25, "b": 7.846, "c": 9.171, "alpha": 104.92, "beta": 108.49, "gamma": 100.94}, "sites": [["Ni", "1a", 0, 0, 0], ["Ni", "2i", 0.0484, 0.7148, 0.5176], ["Ni", "2i", 0.2639, 0.8042, 0.2734], ["Ni", "2i", 0.3842, 0.4564, 0.1119], ["P", "2i", 0.0941, 0.5933, 0.8351], ["P", "2i", 0.2316, 0.1355, 0.7737], ["P", "2i", 0.4003, 0.237, 0.3756], ["O", "2i", 0.0145, 0.1802, 0.6675], ["O", "2i", 0.0672, 0.5515, 0.6556], ["O", "2i", 0.1202, 0.7882, 0.9283], ["O", "2i", 0.1245, 0.5361, 0.1612], ["O", "2i", 0.2109, 0.9329, 0.7109], ["O", "2i", 0.2324, 0.1842, 0.9492], ["O", "2i", 0.2572, 0.2825, 0.4799], ["O", "2i", 0.2735, 0.0462, 0.2386], ["O", "2i", 0.3116, 0.5331, 0.9168], ["O", "2i", 0.367, 0.7656, 0.4972], ["O", "2i", 0.4597, 0.2511, 0.7722], ["O", "2i", 0.458, 0.3808, 0.3007]], "relaxed_in": "r²SCAN+U (U = 2.4 eV on Ni)", "starting_structure": "a calculated one from the Materials Project"}, "values": {"sites": {"Ni1": {"Vzz_1e21_V_per_m2": -5.12, "asymmetry": 0.91, "isotope": "61Ni", "quadrupole_coupling_size_MHz": 20.0, "highest_NQR_line_MHz": 11.3}, "Ni2": {"Vzz_1e21_V_per_m2": 1.45, "asymmetry": 0.35, "isotope": "61Ni", "quadrupole_coupling_size_MHz": 5.69, "highest_NQR_line_MHz": 2.91}, "Ni3": {"Vzz_1e21_V_per_m2": 6.52, "asymmetry": 0.22, "isotope": "61Ni", "quadrupole_coupling_size_MHz": 25.6, "highest_NQR_line_MHz": 12.9}, "Ni4": {"Vzz_1e21_V_per_m2": 3.58, "asymmetry": 0.35, "isotope": "61Ni", "quadrupole_coupling_size_MHz": 14.0, "highest_NQR_line_MHz": 7.16}, "P1": {"Vzz_1e21_V_per_m2": -2.46, "asymmetry": 0.24}, "P2": {"Vzz_1e21_V_per_m2": -1.33, "asymmetry": 0.85}, "P3": {"Vzz_1e21_V_per_m2": -1.59, "asymmetry": 0.6}, "O1": {"Vzz_1e21_V_per_m2": -9.79, "asymmetry": 0.68, "Vzz_axis": "at 89° to its shortest bond (to P)", "isotope": "17O", "quadrupole_coupling_size_MHz": 6.06, "highest_NQR_line_MHz": 1.69}, "O2": {"Vzz_1e21_V_per_m2": -8.9, "asymmetry": 0.76, "Vzz_axis": "at 87° to its shortest bond (to P)", "isotope": "17O", "quadrupole_coupling_size_MHz": 5.51, "highest_NQR_line_MHz": 1.52}, "O3": {"Vzz_1e21_V_per_m2": 9.21, "asymmetry": 0.2, "Vzz_axis": "towards a neighbouring P", "isotope": "17O", "quadrupole_coupling_size_MHz": 5.7, "highest_NQR_line_MHz": 1.7}, "O4": {"Vzz_1e21_V_per_m2": -9.46, "asymmetry": 0.67, "Vzz_axis": "at 86° to its shortest bond (to P)", "isotope": "17O", "quadrupole_coupling_size_MHz": 5.85, "highest_NQR_line_MHz": 1.64}, "O5": {"Vzz_1e21_V_per_m2": 9.22, "asymmetry": 0.41, "Vzz_axis": "at 21° to its shortest bond (to P)", "isotope": "17O", "quadrupole_coupling_size_MHz": 5.71, "highest_NQR_line_MHz": 1.66}, "O6": {"Vzz_1e21_V_per_m2": -8.88, "asymmetry": 0.73, "Vzz_axis": "at 86° to its shortest bond (to P)", "isotope": "17O", "quadrupole_coupling_size_MHz": 5.5, "highest_NQR_line_MHz": 1.52}, "O7": {"Vzz_1e21_V_per_m2": 9.29, "asymmetry": 0.85, "Vzz_axis": "at 28° to its shortest bond (to P)", "isotope": "17O", "quadrupole_coupling_size_MHz": 5.75, "highest_NQR_line_MHz": 1.56}, "O8": {"Vzz_1e21_V_per_m2": -9.12, "asymmetry": 0.62, "Vzz_axis": "at 87° to its shortest bond (to P)", "isotope": "17O", "quadrupole_coupling_size_MHz": 5.65, "highest_NQR_line_MHz": 1.59}, "O9": {"Vzz_1e21_V_per_m2": -10.4, "asymmetry": 0.54, "Vzz_axis": "at 89° to its shortest bond (to P)", "isotope": "17O", "quadrupole_coupling_size_MHz": 6.46, "highest_NQR_line_MHz": 1.84}, "O10": {"Vzz_1e21_V_per_m2": -9.37, "asymmetry": 0.69, "Vzz_axis": "at 89° to its shortest bond (to P)", "isotope": "17O", "quadrupole_coupling_size_MHz": 5.8, "highest_NQR_line_MHz": 1.61}, "O11": {"Vzz_1e21_V_per_m2": -8.65, "asymmetry": 0.99, "isotope": "17O", "quadrupole_coupling_size_MHz": 5.36, "highest_NQR_line_MHz": 1.42}, "O12": {"Vzz_1e21_V_per_m2": 9.27, "asymmetry": 0.64, "Vzz_axis": "at 17° to its shortest bond (to P)", "isotope": "17O", "quadrupole_coupling_size_MHz": 5.74, "highest_NQR_line_MHz": 1.61}}}, "ground_state": {"method": "r²SCAN+U", "program": "our DFT code", "energy_above_hull_meV_per_atom": 86, "magnetic_order": "ferromagnetic", "kind_of_order_is_decided_in_this_method": false}, "notes_on_the_results": {"notes": ["By Löwdin's projections, O1's p orbital along the axis of Vzz holds 1.85 electrons, and the two across it 1.64 each on average; O4's p orbital along the axis of Vzz holds 1.84 electrons, and the two across it 1.65 each on average; O9's p orbital along the axis of Vzz holds 1.85 electrons, and the two across it 1.63 each on average. These counts move charge from anions to cations, so they compare only between sites with like neighbours, and to about 0.03 electron. In our tests such counts followed large changes of a gradient, but not always those of about 10%.", "At Ni1, Ni2, Ni3, Ni4, P1, P2 and P3, a coarser mesh of k-points may change the gradient by up to a quarter, or by 0.04 × 10²¹ V/m² where it is small.", "Where the asymmetry is near 1, Vzz's sign and axis say little.", "The remaining notes are on the crystal's structure and ground state.", "The magnetic order is undecided, since the lowest states are too close to rank with confidence.", "The electrons with a U may settle in several states, and this is the lowest that a search found in this cell.", "The ground state's Fermi level lies about 0.6 eV below a gap of about 2.5 eV, with 4 holes between them for every 37 atoms.", "The crystal comes out as a metal with its U, which suits insulators: a U favours moments, and an order of charges or orbitals that would open a gap can be missed."]}, "run_times": {"this_property": ["Our DFT code, r²SCAN+U single point with electric field gradients, 2 runs (37 atoms, spin-polarised): 2.8 min (144 k-points) and 5.1 min (300 k-points) on 16 vCPUs (AMD EPYC).", "Our DFT code, r²SCAN+U single point (37 atoms, 288 k-points, spin-polarised): 8.3 min on 16 vCPUs (AMD EPYC).", "Together these used 4.3 vCPU-hours."]}}